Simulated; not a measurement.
{"formula": "Sc4CoPd2", "space_group": "R-3m", "property": "Bader charges", "method": {"name": "r²SCAN, with Bader's analysis of the density", "program": "our DFT code", "known_error": "In our tests on over 100 crystals, our DFT code's and VASP's mean charges of an element differed by 0.01 e in the median, and by about 0.3 e at most, in perchlorates, where our DFT code's match a calculation with all the electrons."}, "notes": ["A Bader charge is not an oxidation state: in a salt it's usually smaller, and in an alloy it also counts how the atoms share the space.", "Our own script averages the atoms' charges, and gives any maximum of the density on a bond between two like atoms of a non-metal or metalloid to those atoms.", "Electrons between the atoms, as in an electride, count as an atom's unless the density has a maximum there.", "The remaining notes are on the crystal's structure and ground state.", "r²SCAN puts the magnetic metals Cr, Fe and Co too low in energy beside many of their compounds, so one that has been made can seem unstable, most of all where that element is among its competing phases.", "A non-collinear magnetic order, of which none was calculated, may be lower.", "r²SCAN can give a metal moments that are too large, or that the real one lacks, and can choose the wrong order."], "structure": {"cell": {"a": 4.555, "c": 22.385}, "sites": [["Sc", "6c", 0, 0, 0.1235], ["Sc", "6c", 0, 0, 0.3745], ["Co", "3a", 0, 0, 0], ["Pd", "6c", 0, 0, 0.2519]], "relaxed_in": "r²SCAN", "starting_structure": "a guess, made by putting other elements into a known structure and scaling its cell"}, "values": {"mean_charges_e": {"Sc": 1.49, "Co": -1.31, "Pd": -2.32}, "mean_basin_volumes_Å3": {"Sc": 12.2, "Co": 20.4, "Pd": 32.5}}, "ground_state": {"method": "r²SCAN", "program": "our DFT code", "energy_above_hull_meV_per_atom": 91, "magnetic_order": "antiferromagnetic"}, "run_times": {"this_property": ["Our DFT code, r²SCAN single point with Bader charges (14 atoms, 432 k-points, spin-polarised): 87 s on 16 vCPUs (AMD EPYC)."]}}